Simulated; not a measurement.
{"material": "A free film of β (C2/m) Ga2O3 with (100) faces, 4 layers of cations thick, at its crystal's own lattice, bare", "series": ["A free film of β (C2/m) Ga2O3 with (100) faces, at its crystal's own lattice, bare. What changes is the thickness."], "method": "Plane-wave PAW DFT in VASP 6.6.1, with static nuclei and a 600 eV cutoff, on a neutral periodic film of Ga8O12 with 14 Å of vacuum and a dipole correction. It was cut from the crystal's r²SCAN+rVV10 structure (indexed on a cell of 12.246, 3.042 and 5.813 Å at 90.0°, 103.8° and 90.0°), with a face of 3.042 × 5.813 Å at 90.0°. Energies are on a 3×3 k-mesh that is shifted off Γ. Levels are on a 6×4 one with Γ, which can miss a band's edge, and so are HSE06's energies, as differences from r²SCAN+rVV10's. One-shot HSE06 is HSE06's energy and levels on r²SCAN+rVV10's orbitals, without self-consistency. There is no vibrational energy, substrate or electrode. The learned potential PET-MAD, with an electrostatic term of ours, relaxed 288 arrangements of a face on 2 cuts between the layers of cations, with the inside held, and then 10 whole films. It also relaxed 1 start made from the forms that like films take at another thickness or strain, in a smaller cell or in a like compound. With steps from PET-MAD, r²SCAN+rVV10 relaxed 1 structure. No larger cell was searched, and no other phase unless this film or a like one fell into it. Every atom was free, with no symmetry. The other functionals' values are single points on that structure and on its crystal's. By our own marks, a film keeps its phase if at most a twentieth of its middle layers' bonds break, as few are new, and as vectors they lie within 0.35 Å of the crystal's on average. A bond that moves by over 1.2 Å counts as broken.", "known_errors": ["r²SCAN+rVV10's bare surface energies, as means over Wulff shapes, against 17 measured on oxides, nearly all by calorimetry on powders: 28% off on average (our mark is 25%), and 7 are too large in size; the changes between them are 79% off (mark 50%), and 37 of 49 go the right way. This missed our marks. The measurements disagree too: monoclinic ZrO2 has 3.45 J/m² by its heat of solution (Radha et al., 2009), and 1.93 by that of adsorbing water (Drazin and Castro, 2015).", "r²SCAN+rVV10's shifts of the outer atoms, against 18 from diffraction on TiO2, Al2O3, MgO and ZnO: 64% off on average (our mark is 40%), and 12 are too large in size; 16 of 18 have the right sign. This missed our marks.", "The crystals' ionisation energies in HSE06, one-shot or self-consistent, against 9 from photoemission on oxides and GaN: 7% off on average (our mark is 10%), and 3 are too large in size; the changes between them are 71% off (mark 50%), and 24 of 27 go the right way. This missed our marks.", "A search with twice the effort, from another seed, found a lower form, by over 0.02 J/m², in 0 of 40 bare films that keep their phase. The largest gain was 0.00 J/m², or 0% of their mean surface energy.", "The records give the forms so found, but a film with no such start may have missed as much.", "In PBEsol, Quantum ESPRESSO's energies for each area differ from VASP's by 1.1% on average, in 82 of our bare films.", "On average over the 11 of our bare Ga2O3 films that had both, one-shot HSE06 differs from self-consistent HSE06 by 0.3% in the energy for each area, +0.09 eV (+1.2%) in the ionisation energy and +0.02 eV (+0.5%) in the gap."], "thickness_at_the_crystal's_density_nm": 1.19, "r²SCAN+rVV10_phase": "Of the 26 bonds that its middle has as cut, it has broken 0, and it has made 0 new. As vectors they lie 0.06 Å from the crystal's. The coordination there is 4.9. So it keeps its phase.", "energies": {"about": "The film's energy over that of its crystal, for the area of its two faces, so it's their mean.", "surface_energy_J_per_m2": {"r²SCAN+rVV10": 0.882, "r²SCAN": 0.667, "PBEsol": 0.585, "LDA": 0.774, "one-shot HSE06": 0.533, "spread_as_percent_of_the_main_value": 40}, "the_compound's_usual_phase": "β (C2/m)", "the_film's_energy_over_that_phase's_crystal_meV_per_cation": {"r²SCAN+rVV10": 243.5, "r²SCAN": 184.2, "PBEsol": 161.5, "LDA": 213.6, "one-shot HSE06": 147.1}}, "r²SCAN+rVV10_stress": {"about": "The film's stress beyond its crystal's, as the mean of its two faces. It's positive where a face would shrink, and x is along the cell's first axis.", "surface_stress_N_per_m": {"xx": 3.38, "yy": 1.68, "xy": 0.0}}, "levels_eV": {"the_top's_vacuum_over_the_bottom's": {"r²SCAN+rVV10": -0.01, "r²SCAN": -0.01, "PBEsol": -0.01, "LDA": -0.01}, "about_the_edges": "Against the vacuum beside each face. The film's own edges are its last filled and first empty levels, wherever in the film they lie. The crystal's edges are those of the bulk, placed by the mean potential at the middle layers' cations, so they leave out surface states and confinement.", "the_film's_own_edges": {"r²SCAN+rVV10": {"top": {"ionisation_energy": 7.34, "electron_affinity": 4.46}, "bottom": {"ionisation_energy": 7.34, "electron_affinity": 4.47}, "gap": 2.87}, "one-shot HSE06": {"top": {"ionisation_energy": 8.17, "electron_affinity": 4.15}, "bottom": {"ionisation_energy": 8.17, "electron_affinity": 4.16}, "gap": 4.02}}, "the_crystal's_edges": {"r²SCAN+rVV10": {"top": {"ionisation_energy": 7.35, "electron_affinity": 4.41}, "bottom": {"ionisation_energy": 7.35, "electron_affinity": 4.41}, "gap": 2.94}, "one-shot HSE06": {"top": {"ionisation_energy": 8.19, "electron_affinity": 4.07}, "bottom": {"ionisation_energy": 8.2, "electron_affinity": 4.08}, "gap": 4.12}}}, "r²SCAN+rVV10_structure": {"about": "Coordinations are Hoppe's effective ones, with their weighted bond lengths. An anion's charge is Bader's, with its hydrogens'. A face's anions are those down to 1.2 Å under its outer layer of cations.", "space_group_within_0.05_A": "P2_1/m", "its_cut_leaves_two_like_faces": true, "the_crystal": {"coordination": 4.9, "bond_A": 1.931, "bader_charge_e": 1.95, "anions": ["4 O on 3 cations at 1.89 Å, -1.30 e", "2 O on 4 cations at 2.01 Å, -1.31 e"]}, "layers_of_cations_from_the_top": {"coordination": [4.5, 4.9, 4.9, 4.5], "bond_A": [1.92, 1.93, 1.93, 1.919], "bader_charge_e": [1.92, 1.96, 1.96, 1.92]}, "spacings_between_them_A": [2.968, 2.927, 2.968], "their_changes_from_the_crystal's_percent": [-0.1, -1.6, -0.1], "each_face's_anions_and_any_foreign_ones_inside": {"top": ["2 O on 3 cations at 1.95 Å, -1.27 e"], "bottom": ["2 O on 3 cations at 1.95 Å, -1.27 e"]}, "cell_A": [[3.042, 0.0, 0.0], [0.0, 5.813, 0.0], [0.0, 0.0, 24.0]], "fractional_positions": {"O": "0.9878 0.9578 0.7085; 0.9878 0.5264 0.7079; 0.4877 0.2400 0.6277; 0.4876 0.7452 0.6182; 0.9876 0.4615 0.5399; 0.9875 0.0198 0.5382; 0.4874 0.2173 0.4618; 0.4872 0.7756 0.4601; 0.9873 0.4926 0.3818; 0.9873 0.9979 0.3723; 0.4875 0.7119 0.2920; 0.4874 0.2805 0.2915", "Ga": "0.4878 0.7425 0.6972; 0.9876 0.2415 0.6720; 0.9875 0.7398 0.5754; 0.4875 0.2526 0.5466; 0.9870 0.9843 0.4535; 0.4872 0.4972 0.4246; 0.4873 0.9968 0.3280; 0.9874 0.4959 0.3028"}}, "run_times": ["a crystal's r²SCAN+rVV10 relaxation in VASP, with steps from PET-MAD (10 atoms): 616 s on 16 vCPUs (AMD EPYC).", "a search of the faces with the learned potential PET-MAD, 2 runs (20 atoms): 91 to 131 s each on 16 vCPUs (Intel Xeon).", "a film's r²SCAN+rVV10 relaxation in VASP, with steps from PET-MAD (20 atoms): 462 s on 16 vCPUs (AMD EPYC).", "relaxations with the learned potential PET-MAD (20 atoms): 26 s on 8 vCPUs (AMD EPYC).", "a film's single points in VASP, in r²SCAN+rVV10, r²SCAN, PBEsol and the LDA, with Bader's charges by critic2 (20 atoms): 295 s on 16 vCPUs (AMD EPYC).", "a film's one-shot HSE06 single point in VASP, after one in r²SCAN+rVV10 (20 atoms): 480 s on 16 vCPUs (AMD EPYC).", "a crystal's single points in VASP, in r²SCAN+rVV10, r²SCAN, PBEsol and the LDA, with Bader's charges by critic2 (10 atoms): 304 s on 8 vCPUs (AMD EPYC).", "a crystal's one-shot HSE06 single point in VASP, after one in r²SCAN+rVV10, 2 runs (10 atoms): 387 to 464 s each on 16 vCPUs (AMD EPYC).", "a crystal's single points in VASP, in r²SCAN+rVV10, r²SCAN, PBEsol and the LDA, with Bader's charges by critic2 (10 atoms): 281 s on 16 vCPUs (Intel Xeon)."]}